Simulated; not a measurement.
{"formula": "Mg2In3Ga", "space_group": "Pmm2", "property": "orbital make-up of the electronic states", "method": {"name": "r²SCAN, with Löwdin's projections of the states", "program": "our DFT code", "known_error": "In our tests on 61 crystals, our DFT code and VASP agreed within 0.05 eV on a centre and 1 point on a share nine times in ten, but another choice of orbitals often changes a share by 10 to 60% of itself, and typically moves a centre by 0.1 eV, or by 0.3 for an early metal's d and 0.7 for a metal's p."}, "notes": ["Our DFT code projects the states on free atoms' orbitals, made orthogonal by Löwdin's method, and our own script averages over energy, so counts and shares are approximate.", "A shell's centre is the mean energy of the middle 80% of its filled states, over all its element's atoms, and its marks are the means around their 10% and 90% points. Its count includes its share of the bonds, so a formally empty shell has one too.", "Energies are from the Fermi level, and states are counted down to −17 eV. A shell may have gaps between its marks, so its centre is a mean and needn't be a level. Weight in a distant band can pull a mark far out, and the centre too.", "Densities of states are of both spins, and are converged to about 5%, except beside narrow peaks and in dips. Those at the Fermi level are averaged over about 0.1 eV, so beside a steep edge they take in its tail.", "The rest of the states lies in shells that aren't named, such as most elements' outer s, or in no orbital, as between the atoms. Most metals' empty p shells aren't projected on, so their neighbours' counts and shares take in part of that weight.", "These states are calculated without spin–orbit coupling, which would split In 5p."], "values": {"filled_shells": {"In 5s": {"electrons_per_atom": 1.3, "centre_eV": -5.25, "lower_mark_eV": -8.5, "upper_mark_eV": -1.4}, "In 5p": {"electrons_per_atom": 2.3, "centre_eV": -3.1, "lower_mark_eV": -7.3, "upper_mark_eV": -0.5}, "Ga 4s": {"electrons_per_atom": 1.4, "centre_eV": -5.93, "lower_mark_eV": -9.1, "upper_mark_eV": -1.7}, "Ga 4p": {"electrons_per_atom": 2.4, "centre_eV": -3.12, "lower_mark_eV": -7.4, "upper_mark_eV": -0.5}}, "states_at_the_fermi_level_per_eV_per_atom": 0.42, "mean_states_per_eV_per_atom_in_ranges_from_the_fermi_level": {"−1.5 to 0 eV": 0.4, "−0.3 to 0 eV": 0.39, "0 to 0.3 eV": 0.4, "0 to 1.5 eV": 0.39}, "shares_at_the_fermi_level_percent": {"In 5p": 56, "Ga 4p": 19, "In 5s": 10, "Ga 4s": 3, "the rest": 12}, "states_at_the_fermi_level_per_eV_per_atom_of_its_element": {"In 5s": 0.081, "In 5p": 0.47, "Ga 4s": 0.078, "Ga 4p": 0.47}}, "structure": {"cell": {"a": 3.108, "b": 4.304, "c": 10.314}, "sites": [["Mg", "1a", 0, 0, 0], ["Mg", "1b", 0, 0.5, 0.4607], ["In", "1c", 0.5, 0, 0.2971], ["In", "1c", 0.5, 0, 0.623], ["In", "1d", 0.5, 0.5, 0.8289], ["Ga", "1d", 0.5, 0.5, 0.1175]], "relaxed_in": "r²SCAN", "starting_structure": "a calculated one from the Alexandria database"}, "ground_state": {"method": "r²SCAN", "program": "our DFT code", "energy_above_hull_meV_per_atom": 73, "magnetic_order": "none"}, "notes_on_the_results": {"notes": ["Within 1.5 eV of the Fermi level the density of states, per eV and atom and averaged over about 0.1 eV, is highest (0.43) at −0.60 eV. Within 1.5 eV of the Fermi level it is lowest (0.36) at +1.10 eV."]}, "run_times": {"this_property": ["Our DFT code, r²SCAN single point with density of states (6 atoms, 352 k-points, 2,205-point k-mesh for the density of states): 27 s on 16 vCPUs (AMD EPYC)."]}}